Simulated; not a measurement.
{"formula": "LiMgBi", "space_group": "F-43m", "property": "large polarons", "method": {"name": "r²SCAN+rVV10, by Fröhlich's model and Feynman's solution of it, from the band masses, the Born charges and the vibrations at Γ, with the response to a field in r²SCAN", "program": "dft", "known_error": "In our tests on six simple semiconductors and halides, the electrons' coupling lay within 20% of the value that follows from measurements in five (listed by Devreese, arXiv:cond-mat/0004497) and was half of it in CuCl (whose measured phonon we took from memory), and holes, edges of d or f bands and compounds of Pb, Bi or Po weren't tested."}, "notes": ["Spin–orbit coupling is left out. Where an edge is made of the levels of Bi, other than s levels, it can change that carrier's mass severalfold, and the other values change with the mass.", "Masses are in electron masses, at the polar phonons' energy from each band edge, and α is the Fröhlich coupling. The model leaves out short-range forces, which can trap a carrier whatever its α.", "The remaining notes are on the crystal's structure and ground state.", "The ground state's two gaps alone don't show whether spin–orbit coupling has inverted the bands.", "Without spin–orbit coupling, the gap in r²SCAN+rVV10 of a compound of Pb, Bi or Po can be far wider than the real one, as it is in PbTe and Bi₂Te₃.", "With spin–orbit coupling a gap in r²SCAN+rVV10 is usually too narrow, unless the bands are inverted, so it needn't be nearer the real one than the gap without."], "caution": "Some of these results are doubtful; see the notes after them.", "structure": {"cell": {"a": 6.751}, "sites": [["Li", "4a", 0, 0, 0], ["Mg", "4b", 0.5, 0.5, 0.5], ["Bi", "4c", 0.25, 0.25, 0.25]], "relaxed_in": "r²SCAN+rVV10", "starting_structure": "a calculated one from the Materials Project"}, "values": {"electron_frohlich_coupling": 0.182, "electron_polaron_binding_meV": 5.7, "electron_polaron_mass_m_e": 0.074, "hole_frohlich_coupling": 0.457, "hole_polaron_binding_meV": 14, "hole_polaron_mass_m_e": 0.47, "mean_longitudinal_polar_phonon_meV": 32}, "ground_state": {"method": "r²SCAN+rVV10", "program": "dft", "energy_above_hull_meV_per_atom": 0, "magnetic_order": "none"}, "notes_on_the_results": {"notes": ["ε∞ is 9.75 and ε₀ is 14.3, and 1/ε∞ − 1/ε₀, as a mean over directions, is 0.0326. The longitudinal polar modes that screen most lie between 29 and 35 meV.", "Electrons, at Γ: the conductivity mass is 0.072, and α uses ⟨√m⟩² = 0.072. Summed over the polar modes, α is 0.18, and with a mean phonon of 32 meV the length √(ħ/2mω) is 41.0 Å. The polaron is bound by 5.7 meV, and its mass is 0.074. Another valley at X, 0.13 eV further from the gap, is left out.", "Holes, at Γ: the conductivity mass is 0.43, and α uses ⟨√m⟩² = 0.46, over 3 bands. Summed over the polar modes, α is 0.46, and with a mean phonon of 32 meV the length √(ħ/2mω) is 16.3 Å. The polaron is bound by 14.5 meV, and its mass is 0.47. With the band's anisotropy, the coupling is taken to add to the polaron's mass as α = 0.52 would in a round band. By direction and band, the masses run from about 0.062 to 2.7 or more, so one mass stands for them only roughly.", "With so narrow a calculated gap, ε∞ and a light band's mass can be far off, and the polarons' values with them.", "Spin–orbit coupling more than halves the gap in r²SCAN+rVV10, so these values, which leave it out, may be far off."]}, "run_times": {"this_property": ["r²SCAN+rVV10 finite-difference Γ-point phonons with their ground state (3 atoms, 7×7×7 k-mesh): 20 s on 4 vCPUs (AMD EPYC).", "r²SCAN DFPT permittivity and Born charges with their ground state (3 atoms, 7×7×7 k-mesh, 11×11×11 k-mesh for the density and further k-points of its own for the field's response): 21 s on 4 vCPUs (AMD EPYC).", "r²SCAN+rVV10 single point with band energies, 4 runs (3 atoms, 5×5×5 k-mesh): from 4 s (bands at 9 k-points) to 6 s (bands at 49 k-points) on 4 vCPUs (AMD EPYC), summing to 20 s.", "Together these used 4.1 vCPU-minutes."]}}